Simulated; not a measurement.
{"formula": "CaVF6", "space_group": "P-1", "property": "phonon spectrum", "method": {"name": "harmonic phonons by finite displacements in r²SCAN+U", "program": "The DFT code for the forces and phonopy 4.13 for the dynamical matrices, with our own scripts for the force constants, their interpolation and the sums", "known_error": "In our tests of r²SCAN on magnetic insulators, mostly with a U, the highest optical frequency at Γ, without any longitudinal shift, was typically 1% from the measured one and at worst 35% (17 crystals), and the entropy, which lacks the spins' part, up to 22% too low (4). Those tests had phonopy's usual interpolation, and not this one, which hasn't been tested against measurement. It's least sure for the softest sound waves, which it can make too stiff or too soft, and so for the displacements, above all in layers, chains or molecules."}, "notes": ["The force constants are from frozen waves at 8 distinct wavevectors, on a superlattice that is at least 10 Å across. 2 further waves were calculated apart, and the interpolation doesn't use them.", "The LO–TO splitting is from Born charges and ε∞ found by perturbation theory with PBEsol+U, on the crystal as relaxed in PBEsol+U, with a U of 2.4 eV on V, so the longitudinal modes and the highest frequency are less sure than the rest.", "The optical frequencies at Γ are without the shift of the longitudinal modes.", "The sums over the modes are given whether or not the crystal survives to each temperature, and leave out anharmonicity, thermal expansion and the spins' part.", "An instability between the calculated wavevectors could be missed, as could a weak one to a uniform strain.", "The Debye temperature is that of a Debye spectrum with the same mean frequency, and can lie far from the usual one, which rests on the sound waves.", "Wavevectors q are in the reciprocal axes of the conventional cell.", "The remaining notes are on the crystal's structure and ground state.", "The crystal's structure is within 0.1 Å of space group R-3.", "In our tests on five chlorides and bromides, the gap in r²SCAN with a U was up to 1.5 eV too narrow. We have tested no fluoride, whose gap may be several eV too narrow.", "r²SCAN+U can choose the wrong magnetic order, or give one to a crystal that really has none.", "A U can give moments to a compound with one d electron that really has none, as it does the metal SrVO₃, and VO₂, whose ions really pair.", "With a U, an order of the d orbitals can distort a crystal far more than it really does."], "caution": "Some of these results are doubtful; see the notes after them.", "values": {"has_imaginary_modes": false, "highest_frequency_cm-1": 723, "optical_frequencies_at_gamma_cm-1": [84, 90, 142, 149, 149, 165, 214, 217, 244, 264, 275, 293, 300, 331, 341, 354, 497, 549, 550, 577, 638], "highest_longitudinal_frequency_at_gamma_cm-1": 723, "frequencies_at_zone_boundary_cm-1": {"q = (1/2, 1/2, 0)": [39, 46, 71, 90, 93, 135, 140, 158, 164, 205, 220, 248, 248, 266, 295, 337, 358, 363, 418, 524, 566, 582, 613, 634], "q = (0, 1/2, 1/2)": [39, 47, 69, 91, 97, 134, 139, 154, 163, 210, 218, 248, 253, 273, 282, 344, 349, 367, 410, 527, 565, 572, 620, 634], "q = (1/2, 0, 1/2)": [42, 47, 71, 86, 94, 135, 135, 158, 167, 211, 216, 243, 250, 257, 268, 305, 339, 350, 371, 551, 570, 589, 601, 634], "q = (0, 1/2, 0)": [42, 56, 65, 98, 103, 122, 172, 185, 194, 203, 218, 255, 275, 299, 301, 306, 324, 324, 336, 500, 561, 575, 640, 677], "q = (1/2, 0, 0)": [50, 56, 66, 94, 105, 124, 175, 182, 191, 203, 219, 253, 273, 289, 299, 306, 321, 337, 350, 495, 560, 564, 641, 688], "q = (1/2, 1/2, 1/2)": [53, 57, 70, 98, 104, 123, 166, 180, 193, 194, 215, 249, 275, 285, 300, 301, 327, 334, 335, 497, 555, 581, 641, 680], "q = (0, 0, 1/2)": [59, 61, 82, 96, 101, 121, 175, 188, 189, 193, 223, 245, 258, 292, 305, 309, 319, 325, 329, 495, 555, 559, 643, 707]}, "dispersion_cm-1": {"(ζ, 0, 0)": {"ζ = 0": [0, 0, 0, 84, 90, 145, 149, 155, 167, 214, 236, 256, 264, 275, 293, 300, 336, 347, 371, 497, 550, 564, 638, 711], "ζ = 1/8*": [15, 25, 30, 85, 90, 143, 147, 158, 173, 212, 235, 258, 267, 274, 296, 301, 334, 345, 368, 496, 552, 563, 638, 708], "ζ = 1/4*": [31, 44, 54, 87, 94, 134, 155, 166, 183, 206, 232, 260, 271, 275, 296, 309, 328, 340, 361, 495, 556, 563, 639, 700], "ζ = 3/8*": [44, 53, 64, 91, 101, 127, 170, 173, 193, 200, 225, 256, 272, 284, 295, 312, 324, 336, 353, 495, 559, 564, 640, 692], "ζ = 1/2": [50, 56, 66, 94, 105, 124, 175, 182, 191, 203, 219, 253, 273, 289, 299, 306, 321, 337, 350, 495, 560, 564, 641, 688]}, "(0, ζ, 0)": {"ζ = 0": [0, 0, 0, 84, 90, 145, 149, 152, 168, 217, 241, 250, 264, 275, 293, 300, 331, 354, 367, 497, 549, 577, 638, 700], "ζ = 1/8*": [17, 24, 32, 86, 88, 141, 151, 159, 169, 214, 240, 254, 268, 273, 296, 300, 329, 352, 364, 497, 551, 576, 638, 697], "ζ = 1/4*": [37, 42, 52, 88, 92, 133, 159, 171, 173, 208, 235, 262, 269, 278, 298, 302, 323, 345, 355, 498, 555, 576, 639, 688], "ζ = 3/8*": [47, 52, 59, 95, 99, 125, 168, 180, 187, 202, 226, 258, 273, 293, 298, 306, 317, 339, 341, 500, 559, 575, 640, 680], "ζ = 1/2": [42, 56, 65, 98, 103, 122, 172, 185, 194, 203, 218, 255, 275, 299, 301, 306, 324, 324, 336, 500, 561, 575, 640, 677]}, "(0, 0, ζ)": {"ζ = 0": [0, 0, 0, 84, 90, 145, 149, 150, 171, 216, 218, 264, 275, 285, 293, 300, 340, 344, 362, 497, 550, 553, 638, 719], "ζ = 1/8*": [26, 27, 33, 86, 90, 138, 148, 155, 179, 216, 217, 266, 272, 286, 291, 300, 337, 341, 359, 497, 551, 554, 639, 717], "ζ = 1/4*": [46, 47, 60, 91, 92, 127, 155, 163, 193, 211, 214, 264, 267, 284, 294, 300, 330, 334, 351, 496, 552, 556, 640, 713], "ζ = 3/8*": [57, 58, 77, 95, 98, 122, 166, 175, 198, 202, 215, 253, 262, 288, 301, 305, 322, 327, 340, 495, 554, 558, 642, 709], "ζ = 1/2": [59, 61, 82, 96, 101, 121, 175, 188, 189, 193, 223, 245, 258, 292, 305, 309, 319, 325, 329, 495, 555, 559, 643, 707]}}, "density_of_states": {"bin_width_cm-1": 40, "percent_of_modes": [2, 11, 11, 5, 10, 8, 11, 10, 10, 3, 0, 0, 4, 2, 7, 5, 3, 1, 0]}, "mean_frequency_cm-1": 283, "mean_frequency_by_element_cm-1": {"Ca": 221, "V": 372, "F": 279}, "debye_temperature_of_the_mean_frequency_K": 544, "widest_gap_cm-1": 72, "branch_groups": [{"branches": 19, "range_cm-1": [0, 419], "kinetic_energy_percent": {"F": 75, "Ca": 16}}, {"branches": 5, "range_cm-1": [491, 723], "kinetic_energy_percent": {"F": 73, "V": 26}}], "zero_point_energy_meV_per_atom": 52.7, "vibrational_free_energy_meV_per_atom": {"50 K": 52, "100 K": 49, "200 K": 35, "298 K": 13, "600 K": -95, "1000 K": -294}, "vibrational_entropy_J_per_K_mol_atoms": {"50 K": 3.0, "100 K": 8.3, "200 K": 18.1, "298 K": 25.8, "600 K": 41.5, "1000 K": 53.8}, "isochoric_heat_capacity_J_per_K_mol_atoms": {"50 K": 5.0, "100 K": 10.7, "200 K": 17.6, "298 K": 20.7, "600 K": 23.7, "1000 K": 24.5}, "isochoric_specific_heat_at_298_K_J_per_g_K": 0.809, "mean_on_site_force_constant_N_per_m": {"Ca": 141, "V": 561, "F": 124}, "rms_displacement_along_one_axis_at_298_K_Å": {"Ca": 0.134, "V": 0.12, "F": 0.171}, "rms_displacement_along_one_axis_at_0_K_Å": {"Ca": 0.054, "V": 0.045, "F": 0.075}, "rms_displacement_by_axis_at_298_K_Å": {"Ca": {"a": 0.142, "b": 0.138, "c": 0.126}, "V": {"a": 0.125, "b": 0.124, "c": 0.113}, "F": {"a": 0.172, "b": 0.171, "c": 0.17}}}, "structure": {"cell": {"a": 5.362, "b": 5.362, "c": 5.699, "alpha": 62.13, "beta": 62.45, "gamma": 60.53}, "sites": [["Ca", "1a", 0, 0, 0], ["V", "1h", 0.5, 0.5, 0.5], ["F", "2i", 0.1669, 0.3909, 0.7204], ["F", "2i", 0.2789, 0.8379, 0.2733], ["F", "2i", 0.3843, 0.7168, 0.7278]], "relaxed_in": "r²SCAN+U (U = 1 eV on V)", "starting_structure": "a calculated one from the Materials Project"}, "ground_state": {"method": "r²SCAN+U", "program": "dft", "energy_above_hull_meV_per_atom": 0, "magnetic_order": "ferromagnetic", "kind_of_order_is_decided_in_this_method": false}, "notes_on_the_results": {"notes": ["For the interpolation, each force constant, apart from the dipoles' part, which is summed by Ewald's method, is shared among its pair's periodic images, with weights that fall as the seventh power of their distance, and the shares are then adjusted to meet Born and Huang's conditions of rotational invariance and zero stress. That leaves the modes at the superlattice's own wavevectors as they were calculated.", "Calculated apart, the lowest mode is 32 cm⁻¹ at q = (1/6, 1/3, 1/6), where the interpolation gives 29, and 29 cm⁻¹ at q = (1/4, 1/8, 1/4), where the interpolation gives 26.", "The zone's boundary is listed only where a wave doubles the cell. The softest mode there has 53% of its kinetic energy on F, 27% on V and 20% on Ca.", "The forces are those of its calculated ferromagnetic order at 0 K.", "Its d or f orbitals are ordered, and how its modes split depends on which of their states the search found.", "The dispersion's lines are in the reciprocal axes of the conventional cell, and run from Γ up to the wave that doubles the primitive cell. A point with * is interpolated, which is least sure for the lowest branches, and can make a real mode imaginary, or an imaginary one real. At ζ = 0 the longitudinal modes have their shift for that direction.", "The remaining notes are on the crystal's structure and ground state.", "The crystal's relaxation began in space group R-3 with 8 atoms in the primitive cell, and didn't keep that symmetry.", "The magnetic order is undecided, since the lowest states are too close to rank with confidence.", "The gap depends on the order: in r²SCAN+U and on the same k-points, another state, with opposed spins and no net moment, has a gap that is 0.07 eV wider."]}, "run_times": {"this_property": ["r²SCAN+U single point, 150 runs (spin-polarised): from 12 s (8 atoms, 192 k-points) to 4.0 min (64 atoms, 30 k-points) on 16 vCPUs (AMD EPYC), summing to 2.0 h.", "PBEsol+U single point, 4 runs (8 atoms, spin-polarised): from 8 s (48 k-points, light settings) to 13 s (100 k-points) on 4 vCPUs (AMD EPYC), summing to 40 s.", "PBEsol+U search for the lowest filling of the orbitals, 2 runs (8 atoms, 3×3×3 k-mesh, spin-polarised, light settings): 7 to 29 s each on 4 vCPUs (AMD EPYC).", "PBEsol+U relaxation, 3 runs (8 atoms, spin-polarised): from 7 s (4×4×4 k-mesh, 2 steps) to 26 s (100 k-points, 14 steps) on 16 vCPUs (AMD EPYC), summing to 48 s.", "PBEsol+U single point with band energies, 3 runs (8 atoms, 7×7×7 k-mesh, spin-polarised): from 11 s (bands at 15 k-points) to 14 s (bands at 247 k-points) on 16 vCPUs (AMD EPYC), summing to 37 s.", "PBEsol+U DFPT permittivity and Born charges with their ground state (8 atoms, 210 k-points, further k-points of its own for the field's response, spin-polarised): 69 s on 16 vCPUs (AMD EPYC).", "phonopy, phonon spectrum and thermal properties from given force constants (8 atoms): 5 s on 4 vCPUs (AMD EPYC).", "phonopy, phonon spectrum and thermal properties from given force constants (8 atoms): 27 s on 1 vCPU (Intel Xeon).", "phonopy, phonon density of states from given force constants (8 atoms): 11 s on 1 vCPU (Intel Xeon).", "phonopy, phonon dispersion from given force constants (8 atoms): 1 s on 1 vCPU (Intel Xeon).", "Together these used 34 vCPU-hours."]}}